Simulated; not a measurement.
{"formula": "Ba3Bi2O", "space_group": "Cmcm", "property": "Bader charges", "method": {"name": "r²SCAN+rVV10, with Bader's analysis of the density", "program": "our DFT code", "known_error": "In our tests on over 100 crystals, our DFT code's and VASP's mean charges of an element differed by 0.01 e in the median, and by about 0.3 e at most, in perchlorates, where our DFT code's match a calculation with all the electrons."}, "notes": ["Sites are numbered by element in the order of the structure's list, and are given only where an element's atoms differ by 0.05 e or more.", "A Bader charge is not an oxidation state: in a salt it's usually smaller, and in an alloy it also counts how the atoms share the space.", "Our own script averages the atoms' charges, and gives any maximum of the density on a bond between two like atoms of a non-metal or metalloid to those atoms.", "Electrons between the atoms, as in an electride, count as an atom's unless the density has a maximum there.", "The values leave out spin–orbit coupling."], "values": {"mean_charges_e": {"Ba": 1.31, "Bi": -1.25, "O": -1.44}, "charges_of_unlike_sites_e": {"Ba1": 1.4, "Ba2": 1.27, "Bi1": -1.09, "Bi2": -1.41}, "mean_basin_volumes_Å3": {"Ba": 29.2, "Bi": 52.2, "O": 18.4}}, "structure": {"cell": {"a": 4.038, "b": 27.169, "c": 7.676}, "sites": [["Ba", "4c", 0, 0.2044, 0.25], ["Ba", "8f", 0, 0.408, 0.0047], ["Bi", "4c", 0, 0.0025, 0.25], ["Bi", "4c", 0, 0.819, 0.25], ["O", "4c", 0, 0.6461, 0.25]], "relaxed_in": "r²SCAN+rVV10", "starting_structure": "a calculated one from the Alexandria database"}, "ground_state": {"method": "r²SCAN+rVV10", "program": "our DFT code", "energy_above_hull_meV_per_atom": 58, "magnetic_order": "none"}, "notes_on_the_results": {"notes": ["The remaining notes are on the crystal's structure and ground state.", "Another structure of this formula, one built by analogy with a form of Ba₃Sb₂O, in space group Pbam, lies 30 meV per atom below the crystal."]}, "run_times": {"this_property": ["Our DFT code, r²SCAN+rVV10 single point with Bader charges (12 atoms, 288 k-points): 20 s on 16 vCPUs (AMD EPYC)."]}}